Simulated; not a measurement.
{"formula": "Ta6NbRu5", "space_group": "Immm", "property": "electric field gradients and quadrupole couplings", "method": {"name": "r²SCAN", "program": "dft", "known_error": "In our tests on 74 crystals, 83 quadrupole couplings of various elements lay typically 10% from the measured ones, and within 25% four times in five, though small ones can be far off."}, "notes": ["The gradients are for atoms at rest. Vzz is the tensor's principal value of largest size. A coupling is the size of eQVzz/h, for the isotope's tabulated quadrupole moment Q (Stone, IAEA, INDC(NDS)-0833, 2021). A site's number counts its element's sites in the structure's order.", "Spin–orbit coupling is left out, which can move the gradients at and beside Ta. In our tests it moved some heavy elements' by next to nothing, and Bi's in Bi₂Se₃ by over half."], "caution": "Some of these results are doubtful; see the notes after them.", "values": {"sites": {"Ta1": {"Vzz_1e21_V_per_m2": -3.35, "asymmetry": 0.35, "isotope": "181Ta", "quadrupole_coupling_size_MHz": 257, "highest_NQR_line_MHz": 54.4}, "Ta2": {"Vzz_1e21_V_per_m2": 0.86, "asymmetry": 0.7, "isotope": "181Ta", "quadrupole_coupling_size_MHz": 66.0, "highest_NQR_line_MHz": 13.4}, "Nb": {"Vzz_1e21_V_per_m2": 0.82, "asymmetry": 0.22, "Vzz_axis": "along a", "isotope": "93Nb", "quadrupole_coupling_size_MHz": 6.36, "highest_NQR_line_MHz": 1.06}, "Ru1": {"Vzz_1e21_V_per_m2": -7.32, "asymmetry": 0.15, "isotope": "101Ru", "quadrupole_coupling_size_MHz": 81.4, "highest_NQR_line_MHz": 24.3}, "Ru2": {"Vzz_1e21_V_per_m2": 4.96, "asymmetry": 0.08, "isotope": "101Ru", "quadrupole_coupling_size_MHz": 55.2, "highest_NQR_line_MHz": 16.5}, "Ru3": {"Vzz_1e21_V_per_m2": 1.97, "asymmetry": 0.14, "isotope": "101Ru", "quadrupole_coupling_size_MHz": 21.9, "highest_NQR_line_MHz": 6.55}}}, "structure": {"cell": {"a": 4.44, "b": 6.455, "c": 13.372}, "sites": [["Ta", "4g", 0, 0.2489, 0], ["Ta", "8l", 0, 0.2521, 0.3338], ["Nb", "2b", 0, 0.5, 0.5], ["Ru", "2c", 0.5, 0.5, 0], ["Ru", "4i", 0, 0, 0.1733], ["Ru", "4j", 0.5, 0, 0.3357]], "relaxed_in": "r²SCAN", "starting_structure": "a calculated one from the Alexandria database"}, "ground_state": {"method": "r²SCAN", "program": "dft", "energy_above_hull_meV_per_atom": 25, "magnetic_order": "none"}, "notes_on_the_results": {"notes": ["At Nb, a coarser mesh of k-points changes the gradient by 8%.", "By Löwdin's projections, Nb's d orbitals hold 4.73 electrons, and dxy + dx²−y² − (dxz + dyz)/2 − dz² is +0.01, with z along the axis of Vzz. These counts move charge from anions to cations, so they compare only between sites with like neighbours, and to about 0.03 electron. A positive imbalance makes Vzz more positive, but uneven p orbitals, which aren't counted, often outweigh it.", "At Ta1, Ta2, Ru1, Ru2 and Ru3, a coarser mesh of k-points may change the gradient by up to a quarter, or by 0.04 × 10²¹ V/m² where it is small."]}, "run_times": {"this_property": ["r²SCAN single point with electric field gradients, 2 runs (12 atoms): 11 s (480 k-points) and 17 s (960 k-points) on 16 vCPUs (AMD EPYC).", "r²SCAN single point (12 atoms, 480 k-points): 16 s on 16 vCPUs (AMD EPYC).", "Together these used 12 vCPU-minutes."]}}